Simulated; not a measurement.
{"formula": "Cr(Se2O5)(SeO4)", "space_group": "Cc", "property": "orbital make-up of the electronic states", "method": {"name": "r²SCAN, with Löwdin's projections of the states", "program": "our DFT code", "known_error": "In our tests on 61 crystals, our DFT code and VASP agreed within 0.05 eV on a centre and 1 point on a share nine times in ten, but another choice of orbitals often changes a share by 10 to 60% of itself, and typically moves a centre by 0.1 eV, or by 0.3 for an early metal's d and 0.7 for a metal's p."}, "notes": ["Our DFT code projects the states on free atoms' orbitals, made orthogonal by Löwdin's method, and our own script averages over energy, so counts and shares are approximate.", "A shell's centre is the mean energy of the middle 80% of its filled states, over all its element's atoms, and its marks are the means around their 10% and 90% points. Its count includes its share of the bonds, so a formally empty shell has one too.", "What a shell has below the lowest energy that is counted, as in the 2s bands of N, O and F, is left out, so its count can be short.", "Energies are from the valence-band top, and states are counted down to −12 eV. A shell may have gaps between its marks, so its centre is a mean and needn't be a level. Weight in a distant band can pull a mark far out, and the centre too.", "The shares of the highest filled and the lowest empty state are means over any states that are degenerate with them. Those within 0.3 eV can differ, since a flatter band nearby can outweigh that state.", "The rest of the states lies in shells that aren't named, such as most elements' outer s, or in no orbital, as between the atoms. Most metals' empty p shells aren't projected on, so their neighbours' counts and shares take in part of that weight.", "These states are calculated without spin–orbit coupling, which would split Se 4p.", "The remaining notes are on the crystal's structure and ground state.", "r²SCAN can choose the wrong magnetic order, or give one to a crystal that really has none."], "caution": "The crystal's structure or ground state is in some doubt; see the notes after the results.", "structure": {"cell": {"a": 13.767, "b": 7.737, "c": 9.07, "beta": 127.82}, "sites": [["Cr", "4a", 0, 0.243, 0], ["Se", "4a", 0.0759, 0.4597, 0.7878], ["Se", "4a", 0.2496, 0.0062, 0.2571], ["Se", "4a", 0.3708, 0.478, 0.6357], ["O", "4a", 0.0579, 0.4562, 0.9554], ["O", "4a", 0.0651, 0.324, 0.2461], ["O", "4a", 0.1479, 0.1517, 0.0837], ["O", "4a", 0.1858, 0.0917, 0.832], ["O", "4a", 0.2383, 0.4378, 0.9164], ["O", "4a", 0.3111, 0.1057, 0.6855], ["O", "4a", 0.351, 0.154, 0.4206], ["O", "4a", 0.4232, 0.3286, 0.2463], ["O", "4a", 0.4509, 0.4665, 0.5519]], "relaxed_in": "r²SCAN", "starting_structure": "a calculated one from the Alexandria database"}, "values": {"filled_shells": {"Cr 3d": {"electrons_per_atom": 3.9, "centre_eV": -3.05, "lower_mark_eV": -6.5, "upper_mark_eV": -0.3}, "Se 4p": {"electrons_per_atom": 1.8, "centre_eV": -5.35, "lower_mark_eV": -7.3, "upper_mark_eV": -1.8}, "O 2p": {"electrons_per_atom": 4.7, "centre_eV": -3.02, "lower_mark_eV": -6.6, "upper_mark_eV": -0.8}}, "shares_within_0.3_eV_of_the_valence_band_top_percent": {"O 2p": 55, "Cr 3d": 37, "Se 4p": 3, "the rest": 5}, "shares_within_0.3_eV_of_the_conduction_band_bottom_percent": {"Cr 3d": 60, "O 2p": 33, "Se 4p": 2, "the rest": 4}, "shares_of_the_highest_filled_state_percent": {"O 2p": 52, "Cr 3d": 43, "Se 4p": 1, "the rest": 4}, "shares_of_the_lowest_empty_state_percent": {"Cr 3d": 64, "O 2p": 28, "Se 4p": 4, "the rest": 4}, "other_spins_edge_below_the_valence_band_top_eV": 0.47, "other_spins_edge_above_the_conduction_band_bottom_eV": 1.58, "top_and_bottom_have_opposite_spins": false}, "ground_state": {"method": "r²SCAN", "program": "our DFT code", "energy_above_hull_meV_per_atom": 73, "magnetic_order": "ferromagnetic"}, "notes_on_the_results": {"notes": ["The remaining notes are on the crystal's structure and ground state.", "Without a U, the gap in r²SCAN of a compound with moments on an open d shell can be several times too narrow."]}, "run_times": {"this_property": ["Our DFT code, r²SCAN single point with density of states (26 atoms, 5×5×5 k-mesh, 9×9×9 k-mesh for the density of states, spin-polarised): 5.4 min on 16 vCPUs (AMD EPYC)."]}}